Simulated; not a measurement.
{"material": "amorphous Fe₅₁B₂₆Co₁₂P₁₁", "nominal_atomic_percent": {"B": 26.0, "Co": 12.0, "Fe": 51.0, "P": 11.0}, "how_its_cells_were_made": "The learned potential PET-OMat-S 1.0 cooled 4 melts of about 100 atoms (starting temperature 2300 to 2500 K) at 63 to 69 K/ps, with its pressure corrected to DFT's, to 45% of their starting temperature, and then to 300 K in a few ps. VASP, in r²SCAN at one k-point, with collinear spin from a ferromagnetic start, then relaxed each glass's atoms and volume at 0 K. So fast a quench leaves more disorder than a real glass has, and the composition may really crystallise or unmix.", "cell": "Number 3 of 4. One cell's values scatter about the glass's.", "atoms_in_the_cell": {"B": 25, "Co": 12, "Fe": 50, "P": 11}, "structure": {"method": "A learned potential's quench, relaxed in r²SCAN by VASP.", "cubic_cell_side_angstrom": 9.949, "positions_angstrom": {"B": [[1.63, 5.13, 3.47], [8.52, 1.68, 2.72], [1.99, 3.23, 6.45], [6.77, 6.81, 2.17], [7.41, 4.68, 9.72], [7.71, 5.47, 4.69], [4.72, 5.95, 0.08], [8.71, 4.2, 5.71], [9.85, 4.23, 1.49], [1.27, 7.26, 5.79], [1.59, 8.33, 8.84], [5.43, 2.3, 5.49], [1.36, 3.84, 0.52], [0.45, 0.45, 6.65], [8.72, 0.89, 9.55], [1.77, 5.1, 9.22], [9.6, 3.03, 2.84], [7.36, 5.21, 2.94], [1.7, 1.53, 7.28], [0.64, 9.2, 2.8], [4.21, 0.21, 7.98], [7.01, 9.1, 7.75], [2.76, 1.08, 8.6], [9.47, 2.26, 8.75], [7.17, 0.48, 9.02]], "Co": [[7.47, 2.44, 6.26], [5.78, 9.18, 9.41], [9.3, 6.26, 5.74], [0.61, 1.22, 3.07], [7.41, 2.56, 9.05], [8.55, 0.65, 7.51], [5.57, 4.43, 9.06], [2.59, 9.54, 3.16], [7.39, 8.44, 1.33], [7.96, 3.42, 4.03], [9.46, 0.02, 1.25], [1.47, 8.5, 1.02]], "Fe": [[0.2, 8.29, 7.2], [3.51, 5.46, 2.71], [8.37, 7.17, 3.44], [5.89, 6.34, 3.91], [0.75, 4.98, 7.24], [0.69, 3.54, 4.74], [7.78, 4.68, 7.56], [5.04, 8.41, 7.24], [6.93, 6.88, 6.3], [4.43, 0.44, 5.09], [6.91, 9.72, 5.66], [1.15, 7.19, 3.56], [3.46, 4.14, 0.58], [5.8, 9.15, 3.1], [3.13, 8.15, 5.08], [5.91, 5.15, 1.44], [5.95, 0.95, 7.43], [9.5, 4.36, 9.34], [9.88, 2.7, 6.86], [7.87, 3.51, 1.59], [0.48, 6.77, 9.34], [3.7, 2.03, 6.92], [9.85, 2.26, 0.8], [0.78, 0.37, 8.95], [8.47, 8.63, 9.14], [9.09, 1.3, 5.02], [6.18, 4.41, 5.62], [2.34, 1.29, 0.88], [6.67, 6.81, 9.33], [1.76, 2.98, 8.7], [2.44, 9.43, 7.07], [3.49, 3.25, 4.74], [2.17, 5.51, 5.36], [2.52, 6.93, 7.49], [7.08, 0.94, 1.22], [0.75, 9.17, 4.9], [4.52, 1.85, 9.43], [5.03, 7.51, 1.33], [6.65, 1.42, 3.9], [5.53, 3.7, 3.37], [8.43, 9.6, 3.35], [9.51, 5.11, 3.33], [4.69, 1.6, 2.36], [3.39, 4.48, 7.52], [1.68, 3.45, 2.45], [1.86, 1.31, 5.29], [3.28, 9.21, 9.51], [8.42, 5.89, 1.13], [2.95, 6.78, 9.88], [1.29, 5.77, 1.41]], "P": [[9.49, 7.75, 1.53], [5.41, 8.14, 5.07], [2.73, 1.75, 3.3], [3.05, 7.62, 2.19], [4.63, 6.36, 8.13], [8.65, 8.4, 5.36], [5.73, 3.02, 0.97], [4.3, 5.35, 4.93], [5.64, 3.15, 7.41], [4.67, 9.73, 1.21], [8.77, 6.58, 7.98]]}}, "density": {"method": "The volume that VASP's r²SCAN gave after the learned potential's quench.", "known_error": "Against 31 measured amorphous metals it was 3% high on average, and its root-mean-square error in a change was 9%.", "g_per_cm3": 6.93}}